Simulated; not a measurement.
{"formula": "Mn2TiSnO6", "space_group": "R3", "property": "piezoelectric response", "method": {"name": "r²SCAN+U (U = 1.7 eV on Mn and 1.4 eV on Ti), from the Berry phases and stresses of strained cells, the Born charges and the vibrations at Γ, at 0 K, with those charges from Berry phases, and with the electronic permittivity in HSE06, in its magnetic order", "program": "dft", "known_error": "In our tests of r²SCAN on three crystals like wurtzite, d₃₃ was 2 to 20% from the measured one, and a soft crystal's coefficients, or those whose electrons' and atoms' parts largely cancel, can be much further off; none of those tests was on a magnet."}, "notes": ["Perturbation theory here doesn't take r²SCAN with spin, so the electronic permittivity, on which k² and g rest in part, is HSE06's. In our tests HSE06's electronic permittivity was 5% below the measured one in MnO, and 7 to 25% below PBEsol+U's in four oxides.", "The coefficients are the independent ones of one domain, in Voigt's notation, with x along a and y in the plane of a and b. e is for a held strain, and d for a free crystal. Both change sign in the inverted crystal.", "The values leave out spin–orbit coupling.", "The remaining notes are on the crystal's structure and ground state.", "In our tests on oxides of divalent Mn or Ni, the gap in r²SCAN with a U was mostly too narrow, by up to 1.8 eV.", "r²SCAN+U can choose the wrong magnetic order, or give one to a crystal that really has none."], "values": {"largest_longitudinal_e_C_per_m2": 1.55, "largest_longitudinal_d_pC_per_N": 7.2, "largest_shear_d_pC_per_N": 9.2, "size_of_hydrostatic_d_pC_per_N": 5.0, "largest_longitudinal_g_mV_m_per_N": 29.6, "largest_thickness_coupling_k2_percent": 3.9, "largest_shear_thickness_coupling_k2_percent": 3.7, "largest_clamped_film_e31f_C_per_m2": 0.78, "largest_harvesting_figure_GPa": 3.1, "e_C_per_m2": {"e11": 0.27, "e14": 0.03, "e15": 0.63, "e22": 0.44, "e31": 0.36, "e33": 1.55}, "d_pC_per_N": {"d11": 1.3, "d14": 0.0, "d15": 7.2, "d22": 2.5, "d31": -1.1, "d33": 7.2}, "elastic_constants_GPa": {"C11": 327, "C12": 151, "C13": 123, "C33": 254, "C44": 85.6, "C14": 1.4, "C15": 5.6}}, "structure": {"cell": {"a": 5.305, "c": 13.85}, "sites": [["Mn", "3a", 0, 0, 0], ["Mn", "3a", 0, 0, 0.4954], ["Ti", "3a", 0, 0, 0.219], ["Sn", "3a", 0, 0, 0.7173], ["O", "9b", 0.0514, 0.7131, 0.2862], ["O", "9b", 0.058, 0.3586, 0.7883]], "relaxed_in": "r²SCAN+U (U = 1.7 eV on Mn and 1.4 eV on Ti)", "starting_structure": "a calculated one from the Alexandria database"}, "ground_state": {"method": "r²SCAN+U", "program": "dft", "energy_above_hull_meV_per_atom": 39, "magnetic_order": "ferrimagnetic"}, "notes_on_the_results": {"notes": ["The longitudinal e is largest in size along c, at +1.55 C/m². Of that, +0.15 comes from the electrons with the atoms held, and +1.40 from the atoms' shifts, to which the vibration at 171 cm⁻¹ (69% Mn, 16% Sn and 12% O, by kinetic energy) gives +1.09.", "A plate's most nearly longitudinal thickness vibration has a coupling k² of up to 3.9%, with the plate's normal along c. Along it, the static permittivity with the cell held is 26.3, and the stiffness against stretching is 254 GPa. A shear thickness vibration's k² is up to 3.7%, with the normal along (x, y, z) = (0.33, 0.95, 0.00). Its motion is along (x, y, z) = (0.73, −0.27, −0.63), with an e of 0.79 C/m² in size and a stiffness at zero field of 88.7 GPa. The static permittivity along that normal is 20.9.", "In a film that its substrate holds in the plane, the transverse coefficient e₃₁,f, which is the charge on its faces for a stretch in the plane, is up to 0.78 C/m² in size, with the film's normal along (x, y, z) = (−0.16, 0.94, 0.29). With that normal, e₃₁,f is −0.78 C/m² for a stretch along (x, y, z) = (0.99, 0.16, 0.05), against −0.17 for one across that. Of the −0.78, 0.00 comes from the electrons with the atoms held, and −0.78 from the atoms' shifts, to which the vibration at 356 cm⁻¹ (82% O, by kinetic energy) gives −0.56. The harvesting figure e₃₁,f²/ε is up to 3.1 GPa, with the normal along (x, y, z) = (−0.16, 0.96, 0.24), where e₃₁,f is 0.77 C/m² in size and the film's relative permittivity is 21.8.", "In size, the largest longitudinal d is 7.2 pC/N, along c. The largest voltage coefficient g of a plate with electrodes on its faces, which is d over the free crystal's permittivity, both along its normal, is 29.6 mV m/N, along c. The largest shear coefficient of any cut is 9.2 pC/N in size, with the field along (x, y, z) = (0.36, 0.93, 0.00), and the shear in a plane that contains the field. The hydrostatic coefficient, which is the polarisation that an equal pressure on all sides gives, is 5.0 pC/N in size. For a field along the polar axis, in whichever sense gives the larger result, the least of the three principal strain coefficients is −1.1 pC/N.", "For comparison, the crystal was relaxed again and calculated wholly in PBEsol, with a U of 3.9 eV on Mn. Its volume there is 0.2% smaller. Its gap on the k-mesh is then 2.04 eV. That gives a largest longitudinal e of 1.60 C/m² and d of 7.6 pC/N. That relaxation, and any run in PBEsol with phonons or Berry phases, count in this record's times, but not in its values.", "The remaining notes are on the crystal's structure and ground state.", "Its opposed Mn moments are equal, as in an antiferromagnet, and it counts as ferrimagnetic only because no symmetry relates their sites."]}, "run_times": {"this_property": ["r²SCAN+U finite-difference Γ-point phonons with their ground state (10 atoms, 5×5×5 k-mesh, spin-polarised): 1.9 min on 16 vCPUs (Intel Xeon).", "r²SCAN+U single point with Berry-phase polarisation, 6 runs (10 atoms, spin-polarised): from 28 s to 59 s (both of those: 5×5×5 k-mesh) on 4 vCPUs (Intel Xeon), summing to 4.8 min.", "r²SCAN+U single point with Berry-phase polarisation, 20 runs (10 atoms, 6×6×6 k-mesh, spin-polarised): 14 to 36 s each on 16 vCPUs, summing to 7.6 min.", "HSE06 single point (10 atoms, 50 k-points, spin-polarised): 22 s on 16 vCPUs (Intel Xeon).", "HSE06 DFPT permittivity and Born charges with their ground state (10 atoms, 50 k-points, further k-points of its own for the field's response, spin-polarised): 2.4 min on 16 vCPUs (Intel Xeon).", "PBEsol+U single point, 2 runs (10 atoms, spin-polarised): 15 s (98 k-points) and 17 s (7×7×7 k-mesh) on 4 vCPUs (Intel Xeon).", "PBEsol+U relaxation (10 atoms, 98 k-points, spin-polarised, 6 steps): 13 s on 4 vCPUs (Intel Xeon).", "PBEsol+U single point with band energies (10 atoms, 7×7×7 k-mesh, bands at 92 k-points, spin-polarised): 19 s on 16 vCPUs (Intel Xeon).", "PBEsol+U single point with band energies (10 atoms, 7×7×7 k-mesh, bands at 14 k-points, spin-polarised): 28 s on 4 vCPUs (Intel Xeon).", "PBEsol+U DFPT Γ-point phonons, permittivity and Born charges with their ground state (10 atoms, 5×5×5 k-mesh, further k-points of its own for the field's response, spin-polarised): 42 s on 16 vCPUs (Intel Xeon).", "PBEsol+U single point with Berry-phase polarisation, 5 runs (10 atoms, 5×5×5 k-mesh, spin-polarised): 17 to 35 s each on 4 vCPUs (Intel Xeon), summing to 2.5 min.", "Together these used 4.1 vCPU-hours."]}}